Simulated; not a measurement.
{"material": "amorphous SiO₂/largely crystalline HfO₂ with an oxide layer of 75% Dy and 25% Ca", "family": "dipole layers between amorphous silica and largely crystalline hafnia", "design": {"dopant": "Ca", "codopant": "Dy", "share": 75}, "added_cations_1e14_per_cm2": {"Ca": 1.81, "Dy": 5.44}, "method": "Learned potentials made this structure. NEP89 quenched the two films, and PET-MAD relaxed them, and then, with every mass set to 25 u, melted the middle of the stack at 5000 K, held it at 3200 K for 4.5 ps, cooled it to 1400 K in 9 ps and then to 100 K, and relaxed it. r²SCAN in our DFT code at 500 eV (PAW, Γ point, dipole correction) then relaxed it for up to 12 steps, towards 0.12 eV/Å. Atoms tagged 0 stayed where the potentials put them, and those tagged 2 moved as one body. The undoped stacks' and crystalline oxides' values were calculated beforehand in our DFT code, with the same PAW files. A threshold shift is the vacuum step of a blank, which is the same stack with a layer of HfO₂, less this stack's. The learned potential is poor for open 4f shells, so it melted Y in place of Dy, and only the DFT relaxation tells the two apart. There Dy is trivalent, with its 4f electrons held in the core, so their levels are left out of the gap.", "check_against_measurements": "This method missed its check: for six elements, differences between mean shifts were 0.32 V off, where 0.25 was allowed and predicting no change gives 0.44. That supports a large change's direction, and not its size. The other quantities are unchecked. No measured shift was compared for Ca. Measured with Dy alone, in other stacks: about −0.25 V from a 1 nm cap, of which an unknown share reached the interface (Van Elshocht et al., Journal of Vacuum Science and Technology B 27, 209, 2009).", "limits": "There is no silicon channel, gate metal or fixed charge, and the layer was put at the interface by hand. The potentials have no explicit long-range electrostatics. PET-MAD's energies favour large dipoles more than r²SCAN's do, so it probably exaggerates differences between layers. The slab's free faces can set its gap. The melt's height is fixed by an assumed volume for each oxide, which the added thickness mostly repeats.", "note": "This is one small glass. Its step scatters from glass to glass by 0.6 to 1.2 V, depending on the layer, so only the mean of many is a prediction. A state's shares are as our DFT code divides it among the atoms, and another division would give other shares.", "caution": "Some of these results are doubtful; see the notes after them.", "zero_of_the_shifts": "The blank only adds HfO₂ to HfO₂, which should shift nothing, yet its vacuum step lies 0.26 ± 0.05 V from that of the stack with no layer, for an unknown cause. So the zero of these shifts is unsure by about that much, and those from the blank were mostly more negative than the measured ones.", "threshold_shift_of_all_cells_V": {"mean": -0.595, "standard_error": 0.078, "cells": 128, "mean_from_the_stack_with_no_layer": -0.33}, "r2SCAN": {"vacuum_step_hafnia_less_silica_eV": -0.577, "slab_gap_eV": 3.767, "highest_filled_state_shares": {"O": 0.96, "Si": 0.0, "Hf": 0.03, "Ca": 0.0, "Dy": 0.01}, "lowest_empty_state_shares": {"O": 0.43, "Si": 0.0, "Hf": 0.56, "Ca": 0.0, "Dy": 0.0}, "threshold_shift_V": -0.157, "largest_force_left_eV_per_angstrom": 0.196, "dopants": {"Ca": {"effective_coordination_number": 5.09, "oxygen_bond_angstrom": 2.375, "share_of_its_oxygens_on_Si": 0.92, "share_of_its_oxygens_on_Hf": 0.25}, "Dy": {"effective_coordination_number": 5.17, "oxygen_bond_angstrom": 2.259, "share_of_its_oxygens_on_Si": 0.44, "share_of_its_oxygens_on_Hf": 0.59}}, "Si_O_Si_bridges": 40, "oxygens_on_one_Si": 16, "O_O_bonds": 0}, "structure_from_the_learned_potentials": {"cell_angstrom": [10.5, 10.5, 29.0], "elements": "O O Si O O O O O O O Si O O O Si Si O O Si Si O O Si Si O O Si O Si Si O Si Si Si Si Si O Si Si O Si O Si O O O O O Si O O O O O O Si O O O O O O O Si O O Si O O O O O O Hf Hf Hf O O O Hf O O O O O Hf O O O Hf Hf Hf O O O Hf O O O O O Hf O O O O O O O Hf O O O O Hf O Hf O O Hf Hf O O O Hf O O O O O Hf O Hf Hf Hf Hf O Hf O O O Hf O Hf O O Ca O Dy O O O Dy Dy O Ca Dy O Dy O O Dy O", "tags": "1010001011010010111101101000001110001111111110101111000010000010000101112211222121112211111212222121121221212212111112122111222222211112111222211111111111111111111", "positions_angstrom": [[8.815, 9.021, 10.072], [10.096, 2.97, 6.116], [6.542, 8.705, 15.506], [10.276, 7.886, 8.239], [8.275, 9.634, 7.596], [0.673, 5.413, 7.358], [8.706, 5.247, 10.306], [6.567, 9.819, 5.451], [0.633, 5.954, 9.672], [6.992, 7.38, 16.26], [7.968, 6.648, 6.465], [4.204, 5.098, 12.713], [10.433, 0.871, 7.661], [6.603, 4.826, 8.457], [5.588, 5.885, 12.331], [10.237, 1.318, 6.106], [3.651, 1.29, 11.142], [10.254, 7.811, 16.348], [0.404, 6.62, 15.431], [2.921, 4.981, 11.695], [8.426, 7.992, 5.609], [7.553, 9.151, 14.275], [8.388, 2.31, 11.749], [3.906, 7.888, 8.015], [2.883, 6.48, 11.036], [9.047, 0.356, 5.482], [1.273, 0.52, 8.492], [5.052, 3.951, 6.635], [8.095, 9.594, 5.983], [8.754, 8.41, 8.548], [7.495, 3.036, 10.578], [3.792, 7.829, 11.089], [3.312, 2.301, 9.956], [2.573, 0.771, 5.952], [4.541, 2.48, 7.086], [5.128, 10.182, 6.116], [3.333, 8.998, 12.061], [0.622, 3.329, 12.152], [9.884, 10.078, 10.834], [6.635, 5.872, 13.529], [7.216, 4.549, 9.964], [5.241, 7.42, 11.818], [7.45, 2.595, 14.635], [3.152, 3.84, 10.576], [1.547, 4.639, 12.566], [2.347, 10.496, 7.387], [2.02, 6.669, 15.643], [4.578, 6.407, 7.866], [10.146, 4.64, 9.746], [0.445, 3.53, 10.562], [6.187, 5.213, 10.99], [9.068, 1.017, 11.061], [7.896, 7.128, 8.034], [5.435, 1.147, 6.798], [3.135, 2.264, 6.29], [9.962, 4.317, 7.078], [1.155, 1.996, 12.744], [4.354, 2.448, 8.693], [2.32, 7.533, 7.776], [6.473, 6.124, 6.108], [8.878, 5.3, 6.355], [1.109, 0.936, 5.271], [4.059, 8.359, 9.566], [0.96, 6.769, 8.252], [9.624, 3.639, 8.525], [4.681, 8.892, 7.001], [5.628, 5.337, 7.259], [1.948, 1.826, 9.172], [3.78, 10.468, 5.192], [10.375, 9.645, 12.303], [8.165, 1.756, 15.825], [0.682, 10.186, 9.798], [5.668, 5.648, 21.797], [6.922, 2.146, 23.379], [10.382, 2.187, 19.589], [6.35, 2.314, 19.781], [8.391, 5.65, 21.984], [5.668, 2.147, 21.797], [5.63, 0.397, 23.753], [7.917, 0.455, 17.564], [5.629, 7.403, 23.753], [1.562, 1.542, 18.672], [0.496, 2.319, 16.011], [8.231, 4.021, 14.831], [0.376, 3.899, 23.745], [9.507, 7.398, 22.272], [3.39, 0.187, 16.994], [6.653, 7.002, 19.336], [1.398, 9.401, 18.01], [4.809, 1.321, 15.922], [1.186, 0.594, 16.676], [6.924, 9.145, 23.379], [9.747, 4.118, 20.221], [3.143, 2.149, 21.993], [5.671, 9.143, 21.795], [9.505, 3.898, 22.271], [0.376, 0.398, 23.746], [5.909, 2.863, 15.05], [8.392, 9.147, 21.985], [3.436, 2.633, 16.716], [3.797, 8.006, 17.922], [4.255, 7.401, 22.283], [9.006, 7.561, 20.207], [8.072, 7.396, 23.802], [2.817, 3.898, 23.805], [9.708, 0.452, 20.183], [5.629, 3.901, 23.754], [4.036, 7.482, 20.303], [8.07, 3.898, 23.797], [1.667, 9.147, 23.378], [2.6, 5.155, 18.78], [0.375, 7.398, 23.746], [8.778, 2.206, 18.303], [9.767, 10.375, 16.78], [8.147, 5.61, 19.262], [1.254, 7.528, 19.66], [3.568, 1.722, 18.652], [0.418, 5.642, 21.789], [7.917, 4.819, 17.427], [1.669, 5.646, 23.377], [6.924, 5.648, 23.378], [9.97, 6.25, 18.38], [3.838, 0.188, 19.97], [8.272, 9.057, 18.292], [9.506, 0.399, 22.273], [3.14, 9.151, 21.993], [2.816, 0.399, 23.808], [3.141, 5.65, 21.991], [0.415, 2.146, 21.791], [8.072, 0.397, 23.8], [4.256, 0.399, 22.284], [0.461, 3.878, 18.115], [10.212, 8.312, 18.337], [2.869, 8.848, 19.453], [7.342, 8.797, 20.044], [4.257, 3.901, 22.282], [7.029, 0.302, 19.619], [9.498, 3.521, 16.653], [4.438, 3.136, 19.813], [0.417, 9.144, 21.791], [8.388, 2.148, 21.984], [1.669, 2.148, 23.377], [2.815, 7.398, 23.806], [0.853, 5.504, 19.602], [0.072, 5.061, 15.71], [1.474, 9.985, 14.978], [8.869, 5.532, 13.221], [5.05, 8.462, 14.861], [2.343, 4.531, 16.668], [7.063, 4.085, 19.901], [4.215, 0.567, 14.192], [10.274, 7.082, 13.993], [4.634, 6.059, 18.791], [2.462, 0.355, 12.791], [4.507, 5.34, 16.743], [5.531, 9.588, 12.958], [9.806, 9.229, 14.462], [6.362, 10.159, 16.373], [6.416, 5.34, 15.792], [5.706, 1.742, 17.919], [7.52, 1.945, 13.102], [3.176, 8.571, 15.966], [9.467, 3.404, 12.46]]}, "structure_after_r2SCAN": {"cell_angstrom": [10.5, 10.5, 29.0], "elements": "O O Si O O O O O O O Si O O O Si Si O O Si Si O O Si Si O O Si O Si Si O Si Si Si Si Si O Si Si O Si O Si O O O O O Si O O O O O O Si O O O O O O O Si O O Si O O O O O O Hf Hf Hf O O O Hf O O O O O Hf O O O Hf Hf Hf O O O Hf O O O O O Hf O O O O O O O Hf O O O O Hf O Hf O O Hf Hf O O O Hf O O O O O Hf O Hf Hf Hf Hf O Hf O O O Hf O Hf O O Ca O Dy O O O Dy Dy O Ca Dy O Dy O O Dy O", "tags": "1010001011010010111101101000001110001111111110101111000010000010000101112211222121112211111212222121121221212212111112122111222222211112111222211111111111111111111", "positions_angstrom": [[8.784, 8.966, 10.07], [10.096, 2.97, 6.116], [6.402, 8.674, 15.022], [10.276, 7.886, 8.239], [8.275, 9.634, 7.596], [0.673, 5.413, 7.358], [8.674, 5.227, 10.317], [6.567, 9.819, 5.451], [0.576, 6.007, 9.668], [7.045, 7.438, 15.793], [7.968, 6.648, 6.465], [4.214, 5.153, 12.735], [10.433, 0.871, 7.661], [6.603, 4.826, 8.457], [5.579, 5.908, 12.21], [10.237, 1.318, 6.106], [3.761, 0.931, 11.007], [10.206, 7.677, 15.935], [0.291, 6.514, 14.94], [2.974, 4.832, 11.708], [8.426, 7.992, 5.609], [7.362, 9.258, 13.82], [8.4, 2.218, 11.548], [3.906, 7.888, 8.015], [2.949, 6.213, 10.815], [9.047, 0.356, 5.482], [1.273, 0.52, 8.492], [5.052, 3.951, 6.635], [8.095, 9.594, 5.983], [8.754, 8.41, 8.548], [7.543, 2.964, 10.376], [3.702, 7.643, 10.976], [3.392, 2.11, 9.992], [2.573, 0.771, 5.952], [4.541, 2.48, 7.086], [5.128, 10.182, 6.116], [3.089, 8.662, 12.009], [0.65, 3.27, 12.068], [9.876, 10.038, 10.72], [6.674, 6.018, 13.33], [7.208, 4.497, 9.928], [5.222, 7.368, 11.557], [7.154, 2.439, 14.262], [3.272, 3.563, 10.77], [1.587, 4.549, 12.571], [2.347, 10.496, 7.387], [1.907, 6.508, 15.098], [4.578, 6.407, 7.866], [10.131, 4.674, 9.733], [0.517, 3.609, 10.503], [6.13, 5.03, 10.971], [9.107, 0.98, 10.812], [7.896, 7.128, 8.034], [5.435, 1.147, 6.798], [3.135, 2.264, 6.29], [9.962, 4.317, 7.078], [1.259, 1.926, 12.515], [4.354, 2.448, 8.693], [2.32, 7.533, 7.776], [6.473, 6.124, 6.108], [8.878, 5.3, 6.355], [1.109, 0.936, 5.271], [3.985, 8.376, 9.543], [0.96, 6.769, 8.252], [9.624, 3.639, 8.525], [4.681, 8.892, 7.001], [5.628, 5.337, 7.259], [1.966, 1.772, 9.231], [3.78, 10.468, 5.192], [10.387, 9.676, 12.185], [7.904, 1.644, 15.445], [0.704, 10.099, 9.734], [5.328, 5.493, 21.243], [6.582, 1.991, 22.825], [10.058, 2.056, 19.094], [6.101, 2.211, 19.278], [8.051, 5.495, 21.43], [5.328, 1.991, 21.243], [5.29, 0.242, 23.2], [7.735, 0.327, 17.118], [5.289, 7.248, 23.199], [1.27, 1.45, 18.268], [0.159, 2.134, 15.531], [7.85, 3.899, 14.44], [0.036, 3.743, 23.191], [9.167, 7.243, 21.718], [3.159, -0.012, 16.734], [6.385, 6.865, 18.785], [1.095, 9.367, 17.653], [4.521, 1.146, 15.578], [1.018, 0.511, 16.282], [6.584, 8.99, 22.825], [9.378, 3.986, 19.685], [2.803, 1.994, 21.439], [5.331, 8.988, 21.241], [9.165, 3.743, 21.717], [0.036, 0.242, 23.192], [5.578, 2.531, 14.527], [8.052, 8.992, 21.431], [3.005, 2.382, 16.254], [3.569, 7.794, 17.299], [3.915, 7.246, 21.729], [8.72, 7.412, 19.684], [7.732, 7.241, 23.248], [2.477, 3.743, 23.251], [9.369, 0.3, 19.614], [5.289, 3.745, 23.2], [3.81, 7.293, 19.742], [7.73, 3.743, 23.243], [1.327, 8.992, 22.824], [2.354, 4.98, 18.303], [0.035, 7.243, 23.192], [8.412, 2.134, 17.878], [9.554, 10.249, 16.336], [7.917, 5.509, 18.791], [1.068, 7.356, 19.109], [3.259, 1.637, 18.29], [0.078, 5.487, 21.235], [7.743, 4.745, 16.958], [1.329, 5.491, 22.823], [6.584, 5.493, 22.824], [9.729, 6.122, 17.896], [3.598, 0.074, 19.5], [8.046, 8.927, 17.819], [9.166, 0.244, 21.719], [2.8, 8.996, 21.439], [2.476, 0.244, 23.254], [2.801, 5.495, 21.437], [0.075, 1.991, 21.237], [7.732, 0.242, 23.246], [3.916, 0.244, 21.73], [0.192, 3.745, 17.627], [9.992, 8.19, 17.905], [2.716, 8.673, 18.78], [7.027, 8.661, 19.49], [3.917, 3.746, 21.728], [6.71, 0.176, 19.076], [9.28, 3.418, 16.171], [4.126, 3.145, 19.402], [0.077, 8.988, 21.237], [8.048, 1.992, 21.43], [1.329, 1.993, 22.823], [2.475, 7.243, 23.252], [0.602, 5.363, 19.085], [-0.201, 4.975, 15.144], [1.273, 9.856, 14.63], [8.789, 5.407, 12.992], [4.975, 8.253, 14.372], [2.287, 4.469, 16.202], [6.605, 4.073, 19.28], [3.862, 0.182, 13.988], [10.138, 7.065, 13.551], [4.498, 5.528, 18.655], [2.126, 0.029, 12.573], [4.418, 5.065, 16.487], [5.315, 9.734, 12.513], [9.573, 9.125, 14.23], [6.108, 10.072, 15.959], [6.291, 5.437, 15.487], [5.306, 1.719, 17.512], [7.408, 1.784, 12.758], [3.06, 8.476, 15.37], [9.483, 3.24, 12.334]]}, "notes_on_the_results": {"known_limit": "Where our DFT code holds a lanthanide's 4f shell in the core, it uses pslibrary's PAW files with an added f projector. That projector was set by agreement with VASP, so a repeat in VASP isn't wholly independent. "}, "run_times": ["melt and quench of 2 cells with the learned potential PET-MAD, 64 runs (163 atoms): 2,611 to 8,496 s each on 4 vCPUs (AMD EPYC, Intel Xeon).", "r²SCAN relaxation in our DFT code, 128 runs (163 atoms): 133 to 1,072 s each on 16 vCPUs (AMD EPYC, Intel Xeon).", "HSE06 single point in our DFT code, 4 runs (163 atoms): 507 to 1,267 s each on 16 vCPUs (AMD EPYC, Intel Xeon)."]}